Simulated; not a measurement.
{"formula": "Y3GaC", "space_group": "Pm-3m", "property": "relaxed structure and formation energy", "method": {"name": "r²SCAN", "program": "dft", "known_error": "On alloys and other crystals with few anions or none in our tests, it missed measured formation enthalpies by 0.05 eV per atom and volumes by 1.5% on average."}, "notes": ["A learned potential took the relaxation's first steps, and DFT finished it. No distortion of lower symmetry was looked for, except any that an order of spins or orbitals brings, so the crystal may be unstable against one.", "The hull is built from a list of measured and predicted phases of these elements, in the same method. Most of those were relaxed by a learned potential and then loosely by DFT, which in a few left the potential's cell as it was.", "In our tests the cohesive energies of 22 transition metals missed by 0.4 eV per atom on average, and a compound carries its elements' errors in proportion.", "A real form can lie above another if it is made at high pressure or temperature. DFT can also misrank two forms, as r²SCAN puts rutile above anatase, and hcp Co above bcc."], "caution": "Some of these results are doubtful; see the notes after them.", "structure": {"cell": {"a": 4.855}, "sites": [["Y", "3c", 0, 0.5, 0.5], ["Ga", "1a", 0, 0, 0], ["C", "1b", 0.5, 0.5, 0.5]], "relaxed_in": "r²SCAN", "before_relaxation": {"source": "a calculated one from the Materials Project", "space_group": "Pm-3m", "cell": {"a": 4.854}, "sites": [["Y", "3c", 0, 0.5, 0.5], ["Ga", "1a", 0, 0, 0], ["C", "1b", 0.5, 0.5, 0.5]]}}, "values": {"formation_energy_eV_per_atom": -0.604, "energy_above_hull_meV_per_atom": 8, "cohesive_energy_eV_per_atom": 5.17, "band_gap_eV": 0.0, "states_at_fermi_level_per_eV_per_atom": 0.07, "unenhanced_sommerfeld_coefficient_mJ_per_K2_per_mol_of_atoms": 0.17, "density_g_per_cm3": 5.06, "volume_Å3_per_atom": 22.88, "magnetic_order": "none", "dimensions_of_bonding": 3, "is_polar": false, "nearest_neighbours_Å": {"Y–C": 2.43, "Y–Ga": 3.43}, "neighbours": {"Y": "2 C at 2.43 Å (180° apart), 8 Y at 3.43 Å and 4 Ga at 3.43 Å", "Ga": "12 Y at 3.43 Å [cuboctahedron]", "C": "6 Y at 2.43 Å [CY₆ octahedron]"}, "lowest_mixture_of_other_formulas": [{"formula": "Y2C", "space_group": "R-3m", "share_of_atoms": 0.6, "formation_energy_eV_per_atom": -0.418, "structure_is_from": "the Materials Project"}, {"formula": "YGa", "space_group": "Cmcm", "share_of_atoms": 0.4, "formation_energy_eV_per_atom": -0.764, "structure_is_from": "the Materials Project"}], "energy_above_that_mixture_meV_per_atom": -47}, "notes_on_the_results": {"notes": ["The states at the Fermi level are averaged over about 0.1 eV. Its bands overlap so little that this average may be what gives it most of them, so they and the Sommerfeld coefficient are only rough.", "The formation energy is relative to hcp Y (ferromagnetic in r²SCAN, unlike the real metal; the moments lower it by about 40 meV per atom), α-Ga and graphite.", "The crystal lies 8 meV per atom above another structure of this formula, one built by analogy with a form of Y₃CdC, in space group Imma. That structure has a formation energy of −0.612 eV per atom and 22.7 Å³ per atom, and is listed with 10 atoms in its primitive cell. On its own mesh of k-points, that structure's gap is zero in r²SCAN.", "The relaxed crystal is itself among the listed phases, one from the Materials Project, and the Materials Project or the COD lists a sample in its space group.", "No lower state came from starting with parallel spins.", "It has no gap, as the valence and conduction bands overlap, by at least 0.13 eV.", "Its bands, in r²SCAN, touch or overlap only slightly, and that functional can close a real gap."]}, "run_times": {"relaxation_and_ground_state": ["r²SCAN single point, 5 runs (5 atoms): from 2 s (250 k-points, light settings) to 8 s (250 k-points, spin-polarised, light settings) on 4 vCPUs (AMD EPYC), summing to 24 s.", "r²SCAN relaxation (5 atoms, 500 k-points, 4 steps): 7 s on 4 vCPUs (AMD EPYC).", "r²SCAN single point with band energies, 3 runs (5 atoms, 500 k-points): from 2 s (bands at 9 k-points) to 9 s (bands at 232 k-points) on 4 vCPUs (AMD EPYC), summing to 16 s.", "Together these used 3.1 vCPU-minutes."]}}